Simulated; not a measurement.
{"formula": "In2TeSe4", "space_group": "I4/m", "property": "Seebeck coefficient against doping and temperature", "of": {"carriers": "holes"}, "method": {"name": "Boltzmann equation at a constant relaxation time, on HSE06's bands with spin–orbit coupling, as our own script fitted them to its levels and r²SCAN's", "program": "The DFT code and BoltzTraP2 26.3.1"}, "notes": ["BoltzTraP2 interpolated the bands from 525 k-points that symmetry leaves distinct, and misses further points near the edges by about 1 meV.", "Each mass is that of one parabolic band with as many holes and the same conductivity or Seebeck coefficient.", "The values without an axis are for grains of all orientations side by side.", "While one sign of carrier conducts, the coefficient depends on how the relaxation time changes with energy, and not on its length. The second set of values has scattering in proportion to the density of states, which in doped crystals missed measurements by more, nearly always falling short, and sometimes had the wrong sign.", "Doping only moves the Fermi level in the static crystal's bands, which is crude at 10²¹ per cm³. Phonon drag and polarons are left out, and whether the crystal can be so doped or so heated isn't calculated.", "The remaining notes are on the crystal's structure and ground state.", "The gap in r²SCAN+rVV10 is typically 20 to 30% too narrow, by our tests."], "caution": "Some of these results are doubtful; see the notes after them.", "structure": {"cell": {"a": 7.566, "c": 6.965}, "sites": [["In", "4d", 0, 0.5, 0.25], ["Te", "2a", 0, 0, 0], ["Se", "8h", 0.1891, 0.3236, 0]], "relaxed_in": "r²SCAN+rVV10", "starting_structure": "a calculated one from the Alexandria database"}, "values": {"net_doping_per_cm3": [1e+18, 1e+19, 1e+20, 1e+21], "seebeck_coefficient_microvolt_per_K": {"300 K": [707, 509, 312, 129], "600 K": [778, 579, 381, 186], "900 K": [809, 611, 413, 214]}, "seebeck_coefficient_with_scattering_by_density_of_states_microvolt_per_K": {"300 K": [637, 440, 248, 89], "600 K": [742, 544, 347, 162], "900 K": [796, 598, 400, 209]}, "seebeck_coefficient_by_axis_microvolt_per_K": {"a": {"300 K": [705, 507, 311, 128], "600 K": [777, 579, 381, 186], "900 K": [810, 611, 413, 215]}, "c": {"300 K": [719, 521, 324, 137], "600 K": [781, 582, 384, 186], "900 K": [808, 610, 411, 212]}}, "conductivity_over_relaxation_time_1e18_per_ohm_m_s": {"300 K": [0.028, 0.28, 2.8, 23], "600 K": [0.019, 0.19, 1.9, 17], "900 K": [0.015, 0.15, 1.5, 14]}, "conductivity_over_relaxation_time_by_axis_1e18_per_ohm_m_s": {"a": {"300 K": [0.037, 0.37, 3.7, 30], "600 K": [0.025, 0.25, 2.5, 23], "900 K": [0.02, 0.2, 2.0, 18]}, "c": {"300 K": [0.01, 0.1, 1.0, 9.2], "600 K": [0.0076, 0.076, 0.75, 6.9], "900 K": [0.0059, 0.059, 0.59, 5.5]}}, "fermi_level_below_the_valence_band_top_eV": {"300 K": [-0.15, -0.09, -0.03, 0.05], "600 K": [-0.36, -0.24, -0.12, 0.01], "900 K": [-0.59, -0.41, -0.23, -0.04]}, "conductivity_mass_in_electron_masses": {"300 K": [0.99, 0.99, 1.0, 1.2], "600 K": [1.4, 1.4, 1.5, 1.6], "900 K": [1.9, 1.9, 1.9, 2.0]}, "seebeck_mass_in_electron_masses": {"300 K": [5.2, 5.2, 5.2, 4.9], "600 K": [4.5, 4.5, 4.5, 4.2], "900 K": [3.9, 3.9, 3.8, 3.6]}, "highest_power_factor_over_relaxation_time_1e10_W_per_m_K2_s": {"300 K": 42, "600 K": 60, "900 K": 64}, "doping_at_that_power_factor_per_cm3": {"300 K": 5e+20, "600 K": 1e+21, "900 K": 1e+21}, "seebeck_coefficient_at_that_power_factor_microvolt_per_K": {"300 K": 175, "600 K": 186, "900 K": 214}, "gap_of_these_bands_eV": 2.04}, "ground_state": {"method": "r²SCAN+rVV10", "program": "dft", "energy_above_hull_meV_per_atom": 0, "magnetic_order": "none"}, "notes_on_the_results": {"notes": ["The bands are r²SCAN's, corrected by a fit to HSE06's own levels at 48 k-points. Near the edges the fit misses a point that is left out of it by about 11 meV, on average.", "The bands have a gap of 2.04 eV, against a gap of 1.66 eV in r²SCAN with spin–orbit coupling.", "Within 0.3 eV of their top, the valence bands have maxima at a point near k = (0.5, 0.5, 0.28) (4 valleys), at the zone-boundary point k = (0.5, 0.5, 0.5) (2 valleys, 0.09 eV lower) and at the zone-boundary point k = (0.5, 0.5, 0) (2 valleys, 0.11 eV lower). Here k is in the reciprocal axes of the conventional cell. Valleys with a barrier of under 15 meV between them count as one.", "The highest power factor is sought among the dopings of 10¹⁷ to 10²¹ per cm³ that give the coefficient the carriers' own sign, and leave the Fermi level within 0.5 eV of the gap. At 600 and 900 K it is still rising at one of those limits."], "on_the_method": {"known_error": "In our only tests with gaps over 1 eV in r²SCAN, on three oxides and TiCoSb, whose gaps reach 2.2 eV, it fell short of all 14 measured coefficients, typically by a third."}}, "run_times": {"this_property": ["r²SCAN single point, 2 runs (7 atoms): 5 s (45 k-points) and 33 s (192 k-points) on 4 vCPUs (Intel Xeon Platinum 8488C).", "r²SCAN single point with band energies, 4 runs (7 atoms, 45 k-points): from 5 s (bands at 43 k-points) to 15 s (bands at 57 k-points) on 4 vCPUs, summing to 40 s.", "r²SCAN+SOC single point with band energies, 8 runs (7 atoms, 45 k-points): from 8 s (bands at 21 k-points) to 32 s (bands at 130 k-points) on 16 vCPUs (AMD EPYC), summing to 2.6 min.", "r²SCAN+SOC single point with band energies, 2 runs (7 atoms, 45 k-points): 15 s (bands at 6 k-points) and 15 s (bands at 8 k-points) on 4 vCPUs (AMD EPYC).", "Gaussian-process model of a hybrid's correction to the bands, 4 runs: 2 s each on 4 vCPUs (AMD EPYC), summing to 8 s.", "HSE06+SOC single point with band energies, 3 runs (7 atoms, 3×3×3 k-mesh, light settings): from 81 s (bands at 12 k-points) to 1.9 min (bands at 18 k-points) on 16 vCPUs (AMD EPYC), summing to 4.7 min.", "BoltzTraP2, band interpolation and Boltzmann transport (7 atoms, 8 bands, 525 irreducible k-points): 16 s on 4 vCPUs (AMD EPYC).", "BoltzTraP2, band interpolation and search for valleys (7 atoms, 8 bands, 525 irreducible k-points): 13 s on 4 vCPUs (AMD EPYC).", "Together these used 2.1 vCPU-hours."]}}